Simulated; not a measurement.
{"formula": "Sr6MgAg5", "space_group": "Immm", "property": "plasma frequency and Fermi velocity", "method": {"name": "r²SCAN", "program": "The DFT code and BoltzTraP2 26.3.1", "known_error": "In our tests on 28 metals, its plasma frequencies missed the measured ones by 13% in the median and were mostly too high, most of all in the magnets Fe and FeSn, at 1.7 and 2.6 times the measured."}, "notes": ["BoltzTraP2 interpolated the bands from 14700 irreducible k-points. The sums over the Fermi surface are at 300 K, without spin–orbit coupling. The plasma frequency is Drude's, unscreened. All electrons are taken to have one mean free path λ, which isn't calculated. Correlations that make electrons heavier are left out."], "structure": {"cell": {"a": 5.573, "b": 7.918, "c": 16.676}, "sites": [["Sr", "4g", 0, 0.2619, 0], ["Sr", "8l", 0, 0.2446, 0.329], ["Mg", "2b", 0, 0.5, 0.5], ["Ag", "2c", 0.5, 0.5, 0], ["Ag", "4i", 0, 0, 0.155], ["Ag", "4j", 0.5, 0, 0.3327]], "relaxed_in": "r²SCAN", "starting_structure": "a calculated one from the Alexandria database"}, "values": {"plasma_frequency_eV": 4.55, "rms_fermi_velocity_1e5_m_per_s": 5.28, "resistivity_times_mean_free_path_1e-16_ohm_m2": 13.5, "lowest_plasma_frequency_eV": 4.26, "highest_plasma_frequency_eV": 4.76, "resistivity_times_mean_free_path_along_best_axis_1e-16_ohm_m2": 12.1, "resistivity_times_mean_free_path_along_worst_axis_1e-16_ohm_m2": 15.4}, "ground_state": {"method": "r²SCAN", "program": "dft", "energy_above_hull_meV_per_atom": 74, "magnetic_order": "none"}, "notes_on_the_results": {"notes": ["The plasma frequency is 4.76 eV along b, 4.61 along a and 4.26 along c, with a root mean square of 4.55. On their own k-mesh, these sums have 0.87 states per eV and atom at the Fermi level.", "The resistivity times λ is 12.1 × 10⁻¹⁶ Ω m² along b, 13.4 along a and 15.4 along c, with a harmonic mean of 13.5."]}, "run_times": {"this_property": ["r²SCAN single point with band energies, 32 runs (12 atoms, 135 k-points): from 10 s (bands at 42 k-points) to 66 s (bands at 980 k-points) on 16 vCPUs, summing to 20 min.", "BoltzTraP2, band interpolation and Boltzmann transport, 5 runs (12 atoms, 8 bands): from 5 s (42 irreducible k-points) to 32 s (1,734 irreducible k-points) on 4 vCPUs (AMD EPYC), summing to 64 s.", "BoltzTraP2, band interpolation and Boltzmann transport, 2 runs (12 atoms, 8 bands): 79 s (5,117 irreducible k-points) and 15 min (14,700 irreducible k-points) on 32 vCPUs (Intel Xeon).", "Together these used 14 vCPU-hours."]}}